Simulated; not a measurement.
{"formula": "Ti2Sn", "space_group": "Cmcm", "property": "relaxed structure and formation energy", "method": {"name": "r²SCAN", "program": "dft", "known_error": "On alloys and other crystals with few anions or none in our tests, it missed measured formation enthalpies by 0.05 eV per atom and volumes by 1.5% on average. Its competing phases and elements may have used any of our builds. Put on one zero, their energies agreed within 0.13 meV per atom in nine of ten, but about one magnetic run in fifty ended in another state."}, "notes": ["The values with spin–orbit coupling rest on a further run, with no atom moved and the spins started along c. All the others leave it out.", "The hull is built from a list of measured and predicted phases of these elements, in the same method. Most of those were relaxed by a learned potential and then loosely by DFT, which in a few left the potential's cell as it was.", "In our tests the cohesive energies of 22 transition metals missed by 0.4 eV per atom on average, and a compound carries its elements' errors in proportion.", "The states at the Fermi level are averaged over about 0.1 eV.", "A label such as Ti1 counts that element's sites, in the structure's order.", "The formation energy is relative to ω-Ti (lower in r²SCAN than its usual form) and grey Sn.", "r²SCAN puts grey tin, the reference for Sn, about 0.1 eV per atom too far below white tin, the metal (against the real difference in Mehl et al., arXiv:2010.07168). So a metal's formation energy can be about 0.1 eV too high for each Sn atom, as our fit to measured intermetallics also finds, with a wide scatter. That changes its energy above the hull only where elemental Sn is a competing phase.", "r²SCAN can give a metal moments that are too large, or that the real one lacks, and can choose the wrong order."], "structure": {"cell": {"a": 3.626, "b": 13.944, "c": 4.416}, "sites": [["Ti", "4c", 0, 0.0697, 0.25], ["Ti", "4c", 0, 0.739, 0.25], ["Sn", "4c", 0, 0.3979, 0.25]], "relaxed_in": "r²SCAN", "before_relaxation": {"source": "a calculated one from the Open Quantum Materials Database", "space_group": "Cmcm", "cell": {"a": 3.455, "b": 13.994, "c": 4.541}, "sites": [["Ti", "4c", 0, 0.0748, 0.25], ["Ti", "4c", 0, 0.7346, 0.25], ["Sn", "4c", 0, 0.3978, 0.25]]}}, "values": {"formation_energy_eV_per_atom": -0.357, "energy_above_hull_meV_per_atom": 26, "cohesive_energy_eV_per_atom": 4.57, "band_gap_eV": 0.0, "states_at_fermi_level_per_eV_per_atom": 0.67, "unenhanced_sommerfeld_coefficient_mJ_per_K2_per_mol_of_atoms": 1.58, "density_g_per_cm3": 6.38, "volume_Å3_per_atom": 18.6, "magnetic_order": "ferrimagnetic", "kind_of_order_is_decided_in_this_method": true, "net_moment_μB_per_formula_unit": 0.06, "formation_energy_with_spin_orbit_eV_per_atom": -0.358, "band_gap_with_spin_orbit_eV": 0.0, "states_at_fermi_level_with_spin_orbit_per_eV_per_atom": 0.68, "dimensions_of_bonding": 3, "is_polar": false, "nearest_neighbours_Å": {"Ti–Sn": 2.86}, "neighbours": {"Ti1": "6 Sn (4 at 2.89 and 2 at 3.00 Å) and 6 Ti (2 at 2.94, 2 at 2.98 and 2 at 3.46 Å)", "Ti2": "4 Sn (2 at 2.86 and 2 at 2.92 Å) and 8 Ti (4 at 2.87, 2 at 2.98 and 2 at 3.46 Å)", "Sn": "10 Ti at 2.86 to 3.00 Å"}, "shortest_distances_of_other_pairs_Å": {"Sn–Sn": 3.6}, "lowest_mixture_of_other_formulas": [{"formula": "Ti5Sn3", "space_group": "P6_3/mcm", "share_of_atoms": 0.667, "formation_energy_eV_per_atom": -0.388, "structure_is_from": "the Materials Project"}, {"formula": "Ti3Sn", "space_group": "Pm-3n", "share_of_atoms": 0.333, "formation_energy_eV_per_atom": -0.344, "structure_is_by_analogy": true}], "energy_above_that_mixture_meV_per_atom": 16}, "measured": ["Measured on Ti2Sn (P63/mmc): volume 17.81 Å³/atom (diffraction)."], "notes_on_the_results": {"notes": ["DFT reaches this structure both by itself and after a learned potential has taken the relaxation's first steps. No distortion of lower symmetry was looked for, except any that an order of spins or orbitals brings, so the crystal may be unstable against one.", "The crystal lies 26 meV per atom above another structure of this formula, a measured one (COD 1527932) in space group P6_3/mmc. That structure has a formation energy of −0.382 eV per atom and 18.3 Å³ per atom, and is listed with 6 atoms in its primitive cell. On its own mesh of k-points, that structure's gap is 0.1 eV in r²SCAN (a full calculation may find another magnetic order, and a gap that differs by about 1 eV)."]}, "run_times": {"relaxation_and_ground_state": ["The learned potential PET-MAD, first guess at the structure, which DFT may not use (6 atoms): 14 s on 4 vCPUs (AMD EPYC).", "r²SCAN single point (6 atoms, 120 k-points, spin-polarised): 2.7 min on 4 vCPUs (Intel Xeon).", "r²SCAN relaxation, 3 runs (spin-polarised): from 15 s (6 atoms, 400 k-points, 2 steps) to 29 s (6 atoms, 400 k-points, 8 steps) on 16 vCPUs (Intel Xeon), summing to 71 s.", "r²SCAN relaxation (6 atoms, 120 k-points, spin-polarised, 2 steps): 21 s on 4 vCPUs (Intel Xeon).", "r²SCAN single point, 12 runs: from 14 s (6 atoms, 288 k-points, light settings) to 62 s (6 atoms, 288 k-points, spin-polarised, light settings) on 4 vCPUs (Intel Xeon), summing to 6.2 min.", "r²SCAN single point, 13 runs (spin-polarised): from 7 s (12 atoms, 144 k-points, light settings) to 31 s (12 atoms, 480 k-points) on 16 vCPUs (Intel Xeon), summing to 3.3 min.", "r²SCAN relaxation (6 atoms, 120 k-points, spin-polarised, 7 steps): 2.1 min on 4 vCPUs (Intel Xeon).", "r²SCAN single point with band energies (6 atoms, 960 k-points, bands at 316 k-points, spin-polarised): 33 s on 16 vCPUs (Intel Xeon).", "r²SCAN single point with density of states (6 atoms, 300 k-points, 2,400-point k-mesh for the density of states, spin-polarised): 16 s on 16 vCPUs (Intel Xeon).", "r²SCAN+SOC single point with density of states (6 atoms, 300 k-points, 2,400-point k-mesh for the density of states): 54 s on 16 vCPUs (Intel Xeon).", "Together these used 2.4 vCPU-hours."]}}